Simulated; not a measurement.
{"formula": "Ba2ZnS3", "space_group": "Pnma", "property": "band gap", "method": {"name": "HSE06, without phonons or spin–orbit coupling, but for the values that name the coupling", "program": "dft", "known_error": "In our tests on 150 semiconductors to which it gave 1 to 4 eV, HSE06 missed the measured gap by 0.3 eV on average, and was up to about 1 eV too narrow in ionic ones."}, "values": {"band_gap_eV": 2.99, "gap_type": "direct", "valence_top_at": "Γ", "conduction_bottom_at": "Γ", "least_direct_gap_eV": 2.99, "band_gap_with_spin_orbit_eV": 2.96}, "measured": ["Measured: band gap 3.18 eV (powder, optical absorption spectrum)."], "structure": {"cell": {"a": 8.78, "b": 4.242, "c": 16.987}, "sites": [["Ba", "4c", 0.0808, 0.25, 0.2124], ["Ba", "4c", 0.2481, 0.25, 0.9553], ["Zn", "4c", 0.1358, 0.25, 0.6348], ["S", "4c", 0.1813, 0.25, 0.771], ["S", "4c", 0.3714, 0.25, 0.5714], ["S", "4c", 0.491, 0.25, 0.102]], "relaxed_in": "r²SCAN+rVV10", "starting_structure": "a calculated one from the Materials Project"}, "ground_state": {"method": "r²SCAN+rVV10", "program": "dft", "energy_above_hull_meV_per_atom": 0, "band_gap_eV": 2.37, "magnetic_order": "none"}, "notes_on_the_results": {"notes": ["The gap with spin–orbit coupling is HSE06's, less the 0.03 eV that the coupling takes from the gap in r²SCAN on this structure."]}, "run_times": {"this_property": ["HSE06 single point (24 atoms, 24 k-points): 35 s on 32 vCPUs (AMD EPYC).", "r²SCAN single point (24 atoms, 16 k-points): 11 s on 4 vCPUs (AMD EPYC).", "r²SCAN single point (24 atoms, 72 k-points): 9 s on 16 vCPUs (AMD EPYC).", "r²SCAN single point with band energies (24 atoms, 16 k-points, bands at 32 k-points): 16 s on 16 vCPUs (AMD EPYC).", "r²SCAN single point with band energies (24 atoms, 16 k-points, bands at 4 k-points): 29 s on 4 vCPUs (AMD EPYC).", "r²SCAN+SOC single point with band energies (24 atoms, 16 k-points, with a search for the band edges over many further k-points): 30 s on 16 vCPUs (AMD EPYC).", "Together these used 36 vCPU-minutes.", "Of these, the runs added for a study of the band edges with spin–orbit coupling (methods run: r²SCAN, r²SCAN+SOC) used 17 vCPU-minutes.", "A calculation may also rest on runs that weren't added for it."]}}